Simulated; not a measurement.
{"formula": "Y2Ru2Ir3B4", "space_group": "Fmmm", "property": "plasma frequency and Fermi velocity", "method": {"name": "r²SCAN", "program": "The DFT code and BoltzTraP2 26.3.1", "known_error": "In our tests on 28 metals, its plasma frequencies missed the measured ones by 13% in the median and were mostly too high, most of all in the magnets Fe and FeSn, at 1.7 and 2.6 times the measured."}, "notes": ["BoltzTraP2 interpolated the bands from 636 irreducible k-points. The sums over the Fermi surface are at 300 K, without spin–orbit coupling. The plasma frequency is Drude's, unscreened. All electrons are taken to have one mean free path λ, which isn't calculated. Correlations that make electrons heavier are left out."], "values": {"plasma_frequency_eV": 3.12, "rms_fermi_velocity_1e5_m_per_s": 3.03, "resistivity_times_mean_free_path_1e-16_ohm_m2": 17.8, "lowest_plasma_frequency_eV": 2.8, "highest_plasma_frequency_eV": 3.64, "resistivity_times_mean_free_path_along_best_axis_1e-16_ohm_m2": 15.2, "resistivity_times_mean_free_path_along_worst_axis_1e-16_ohm_m2": 19.8}, "structure": {"cell": {"a": 5.461, "b": 9.619, "c": 11.492}, "sites": [["Y", "8i", 0, 0, 0.3617], ["Ru", "8e", 0.25, 0.25, 0], ["Ir", "4a", 0, 0, 0], ["Ir", "8f", 0.25, 0.25, 0.25], ["B", "16m", 0, 0.1596, 0.1309]], "relaxed_in": "r²SCAN", "starting_structure": "a calculated one from the Open Quantum Materials Database"}, "ground_state": {"method": "r²SCAN", "program": "dft", "energy_above_hull_meV_per_atom": 0, "magnetic_order": "none"}, "notes_on_the_results": {"notes": ["The plasma frequency is 3.64 eV along c, 2.84 along a and 2.80 along b, with a root mean square of 3.12. On their own k-mesh, these sums have 0.56 states per eV and atom at the Fermi level.", "The resistivity times λ is 15.2 × 10⁻¹⁶ Ω m² along c, 19.1 along b and 19.8 along a, with a harmonic mean of 17.8."]}, "run_times": {"this_property": ["r²SCAN single point with band energies, 5 runs (11 atoms, 7×7×7 k-mesh): from 9 s (bands at 99 k-points) to 61 s (bands at 636 k-points) on 16 vCPUs (AMD EPYC), summing to 1.8 min.", "BoltzTraP2, band interpolation and Boltzmann transport, 3 runs (11 atoms, 6 bands): from 5 s (99 irreducible k-points) to 8 s (636 irreducible k-points) on 4 vCPUs (AMD EPYC), summing to 19 s.", "Together these used 30 vCPU-minutes."]}}